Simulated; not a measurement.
{"formula": "Ti5Co4Ag", "space_group": "P4/mmm", "property": "relaxed structure and formation energy", "method": {"name": "r²SCAN", "program": "dft", "known_error": "On magnetic metals in our tests, it missed measured formation enthalpies by 0.08 eV per atom and volumes by 2% on average. Its competing phases and elements may have used any of our builds. Put on one zero, their energies agreed within 0.13 meV per atom in nine of ten, but about one magnetic run in fifty ended in another state."}, "notes": ["A learned potential took the relaxation's first steps, and DFT finished it. No distortion of lower symmetry was looked for, except any that an order of spins or orbitals brings, so the crystal may be unstable against one.", "The hull is built from a list of measured and predicted phases of these elements, in the same method. Most of those were relaxed by a learned potential and then loosely by DFT, which in a few left the potential's cell as it was.", "In our tests the cohesive energies of 22 transition metals missed by 0.4 eV per atom on average, and a compound carries its elements' errors in proportion.", "The states at the Fermi level are averaged over about 0.1 eV.", "A label such as Ti1 counts that element's sites, in the structure's order.", "The formation energy is relative to ω-Ti (lower in r²SCAN than its usual form), ferromagnetic fcc Co (lower in r²SCAN than its usual form) and fcc Ag.", "Our list of phases has no other structure of this formula, so none was compared.", "r²SCAN puts the magnetic metals Cr, Fe and Co too low in energy beside many of their compounds, so one that has been made can seem unstable, most of all where that element is among its competing phases. In our tests, the formation energies of CoSb, Co₂P, Zr₂Co, HfCo₂, FeGe, FeSi and Cr₃Si lay about 0.1 to 0.2 eV per atom above measured ones, but those of Pt's alloys with Cr or Fe (CrPt₃, FePt, FePt₃ and Fe₃Pt) lay about as far below.", "r²SCAN can give a metal moments that are too large, or that the real one lacks, and can choose the wrong order."], "structure": {"cell": {"a": 2.964, "c": 16.07}, "sites": [["Ti", "1a", 0, 0, 0], ["Ti", "2g", 0, 0, 0.1874], ["Ti", "2g", 0, 0, 0.3748], ["Co", "2h", 0.5, 0.5, 0.0933], ["Co", "2h", 0.5, 0.5, 0.2784], ["Ag", "1d", 0.5, 0.5, 0.5]], "relaxed_in": "r²SCAN", "before_relaxation": {"source": "a calculated one from the Alexandria database", "space_group": "P4/mmm", "cell": {"a": 2.9, "c": 16.668}, "sites": [["Ti", "1a", 0, 0, 0], ["Ti", "2g", 0, 0, 0.1858], ["Ti", "2g", 0, 0, 0.3724], ["Co", "2h", 0.5, 0.5, 0.0934], ["Co", "2h", 0.5, 0.5, 0.2757], ["Ag", "1d", 0.5, 0.5, 0.5]]}}, "values": {"formation_energy_eV_per_atom": -0.293, "energy_above_hull_meV_per_atom": 45, "cohesive_energy_eV_per_atom": 4.81, "band_gap_eV": 0.0, "states_at_fermi_level_per_eV_per_atom": 0.6, "unenhanced_sommerfeld_coefficient_mJ_per_K2_per_mol_of_atoms": 1.41, "density_g_per_cm3": 6.86, "volume_Å3_per_atom": 14.12, "magnetic_order": "ferromagnetic", "kind_of_order_is_decided_in_this_method": true, "net_moment_μB_per_formula_unit": 4.72, "dimensions_of_bonding": 3, "is_polar": false, "nearest_neighbours_Å": {"Ti–Co": 2.56, "Ti–Ag": 2.91}, "neighbours": {"Ti1": "8 Co at 2.58 Å and 6 Ti (4 at 2.96 and 2 at 3.01 Å)", "Ti2": "8 Co (4 at 2.56 and 4 at 2.58 Å) and 6 Ti (4 at 2.96 and 2 at 3.01 Å)", "Ti3": "4 Co at 2.61 Å, 4 Ag at 2.91 Å and 5 Ti (4 at 2.96 and 1 at 3.01 Å)", "Co1": "8 Ti at 2.58 Å and 6 Co (4 at 2.96, 1 at 2.97 and 1 at 3.00 Å)", "Co2": "8 Ti (4 at 2.56 and 4 at 2.61 Å) and 5 Co (4 at 2.96 and 1 at 2.97 Å)", "Ag": "8 Ti at 2.91 Å and 4 Ag at 2.96 Å [cuboctahedron]"}, "shortest_distances_of_other_pairs_Å": {"Co–Ag": 3.56}, "lowest_mixture_of_other_formulas": [{"formula": "TiCo", "space_group": "Pm-3m", "share_of_atoms": 0.8, "formation_energy_eV_per_atom": -0.408, "structure_is_from": "the Materials Project"}, {"formula": "TiAg", "space_group": "P4/nmm", "share_of_atoms": 0.2, "formation_energy_eV_per_atom": -0.054, "structure_is_from": "the Materials Project"}], "energy_above_that_mixture_meV_per_atom": 45}, "run_times": {"relaxation_and_ground_state": ["The learned potential PET-OMat, first guess at the structure, which DFT may not use (10 atoms): 9 s on 4 vCPUs (Intel Xeon).", "r²SCAN single point, 8 runs (10 atoms): from 11 s (64 k-points, spin-polarised) to 30 s (288 k-points, spin-polarised, light settings) on 4 vCPUs (AMD EPYC), summing to 2.5 min.", "r²SCAN single point, 23 runs (spin-polarised): from 8 s (10 atoms, 676 k-points) to 58 s (40 atoms, 108 k-points, light settings) on 16 vCPUs (AMD EPYC), summing to 8.0 min.", "r²SCAN relaxation, 3 runs (spin-polarised): from 20 s (10 atoms, 324 k-points, 6 steps) to 2.3 min (40 atoms, 84 k-points, 6 steps) on 16 vCPUs (AMD EPYC), summing to 3.2 min.", "r²SCAN single point with band energies (10 atoms, 676 k-points, bands at 169 k-points, spin-polarised): 25 s on 16 vCPUs (AMD EPYC).", "Together these used 3.3 vCPU-hours."]}}